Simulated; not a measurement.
{"formula": "Y3Mg2Pd4", "space_group": "C2/m", "property": "orbital make-up of the electronic states", "method": {"name": "r²SCAN, with Löwdin's projections of the states", "program": "our DFT code", "known_error": "In our tests on 61 crystals, our DFT code and VASP agreed within 0.05 eV on a centre and 1 point on a share nine times in ten, but another choice of orbitals often changes a share by 10 to 60% of itself, and typically moves a centre by 0.1 eV, or by 0.3 for an early metal's d and 0.7 for a metal's p."}, "notes": ["Our DFT code projects the states on free atoms' orbitals, made orthogonal by Löwdin's method, and our own script averages over energy, so counts and shares are approximate.", "A shell's centre is the mean energy of the middle 80% of its filled states, over all its element's atoms, and its marks are the means around their 10% and 90% points. Its count includes its share of the bonds, so a formally empty shell has one too.", "Energies are from the Fermi level, and states are counted down to −12 eV, or −17 for Y 4d. A shell may have gaps between its marks, so its centre is a mean and needn't be a level. Weight in a distant band can pull a mark far out, and the centre too.", "Densities of states are of both spins, and are converged to about 5%, except beside narrow peaks and in dips. Those at the Fermi level are averaged over about 0.1 eV, so beside a steep edge they take in its tail.", "The rest of the states lies in shells that aren't named, such as most elements' outer s, or in no orbital, as between the atoms. Most metals' empty p shells aren't projected on, so their neighbours' counts and shares take in part of that weight.", "The d shell of Y is wide enough to take in part of the neighbours' states, so its weight in the filled states and at the Fermi level can be too high."], "values": {"filled_shells": {"Y 4d": {"electrons_per_atom": 2.0, "centre_eV": -2.16, "lower_mark_eV": -4.3, "upper_mark_eV": -0.2}, "Pd 4d": {"electrons_per_atom": 9.4, "centre_eV": -3.35, "lower_mark_eV": -4.3, "upper_mark_eV": -2.3}}, "states_at_the_fermi_level_per_eV_per_atom": 0.47, "mean_states_per_eV_per_atom_in_ranges_from_the_fermi_level": {"−1.5 to 0 eV": 0.44, "−0.3 to 0 eV": 0.55, "0 to 0.3 eV": 0.52, "0 to 1.5 eV": 0.65}, "shares_at_the_fermi_level_percent": {"Y 4d": 55, "Pd 4d": 10, "the rest": 35}, "states_at_the_fermi_level_per_eV_per_atom_of_its_element": {"Y 4d": 0.76, "Pd 4d": 0.11}}, "structure": {"cell": {"a": 9.938, "b": 4.273, "c": 9.028, "beta": 93.82}, "sites": [["Y", "2a", 0, 0, 0], ["Y", "4i", 0.3725, 0, 0.6148], ["Mg", "4i", 0.327, 0, 0.2103], ["Pd", "4i", 0.0845, 0, 0.6276], ["Pd", "4i", 0.2929, 0, 0.9105]], "relaxed_in": "r²SCAN", "starting_structure": "a calculated one from the Alexandria database"}, "ground_state": {"method": "r²SCAN", "program": "our DFT code", "energy_above_hull_meV_per_atom": 52, "magnetic_order": "none"}, "notes_on_the_results": {"notes": ["Within 1.5 eV of the Fermi level the density of states, per eV and atom and averaged over about 0.1 eV, is highest (0.98) at the upper end of that range. Within 1.5 eV of the Fermi level it is lowest (0.30) at −1.35 eV."]}, "run_times": {"this_property": ["Our DFT code, r²SCAN single point with density of states (9 atoms, 324 k-points, 2,312-point k-mesh for the density of states): 47 s on 16 vCPUs (AMD EPYC)."]}}